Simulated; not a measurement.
{"film": "amorphous In–Ga–Zn oxide (In:Ga:Zn = 1:3:2)", "defect": "one added H", "method": "Plane-wave PAW DFT in VASP 6.6.1, with the potentials In_d, Ga_d_GW, Zn, O and H, at 450 eV, in a periodic amorphous cell of about 72 metal atoms, made self-consistent at the one k-point (¼, ¼, ¼). Each run begins with a rough one in PBEsol, which in a charged cell gives a BRMIX warning, as it starts from neutral atoms. Every run is a single point at a structure that r²SCAN relaxed in our DFT code, in a cell that a learned potential had quenched. A defect's structure is a minimum from a search about one site. It needn't be the lowest there, nor its charge the stable one. The cell has one defect for about 100 O, and a uniform background cancels any charge. Its O are matched to the perfect film's by the least movement, which also names any vacant site, and a distance from the defect is from the nearest of that site and its H. r²SCAN and LAK are meta-GGAs, and HSE06 is a screened hybrid. A shift is a core electron's binding energy, as XPS sees it, less its element's mean in the perfect cell. An initial-state shift has no hole, and is that of the depth of r²SCAN's 1s level, for the metals too. A shift with the hole comes from the cost in total energy of taking an electron from one atom's O 1s, In 3d, Ga 2p or Zn 2p shell and out of the cell, while the valence electrons relax, without spin, and the atoms and the other core electrons are held. That cost less the 1s level's depth is set against its mean over eight O, or two atoms of that metal, drawn at random from the perfect cell, and the difference is added to the initial-state shift. A defect's cell is aligned with the perfect one on the levels of the half of the atoms that lie furthest from the defect. The atoms described are any hydroxyl's O, the nearest metal to any H on metal and, where electrons are trapped, the nearby metal or pair of metals whose spheres gain most s electrons in r²SCAN. Beside an H, those must also match the metals that hold the electrons in our DFT code. If that leaves no O or no metal, the most changed one is added, which is that within 4 Å whose 1s level the defect moves most, up or down. In, Ga and Zn count as bonded to O within 2.65, 2.35 and 2.5 Å, and to H within 2.45, 2.2 and 2.25, and H to O within 1.3.", "film's_making": "The film is modelled by 8 cubic, periodic and stoichiometric cells of 168 atoms, with no surface and no hydrogen of their own. A learned potential cooled each from a melt, at 10 K/ps from 1,900 to 700 K, at no pressure. r²SCAN relaxed the cells to zero pressure, though a cube keeps a shear stress of about 1 GPa, and aged them: it put a vacancy (neutral, and +2) or a proton at each O, or a hydride beside each metal atom, relaxed, undid that and relaxed again, and kept any form that was over 0.04 eV lower with no O–O or metal–metal bond. A wider search can still find lower ones. A sputtered or ALD film isn't made so, and its structure may differ.", "known_errors": "An initial-state shift can have the wrong sign beside a defect: in our first 450 or so defects, r²SCAN's hole added 0.4 to 1.0 eV at a hydroxyl, and took 0.3 to 1.0 eV from a metal with trapped electrons, 0.2 ± 0.1 from a hydride's metal and 0.1 ± 0.2 from an O beside a vacancy. Beside a charged defect that was alone, with no free carriers, the shifts would be roughly 0.2 eV higher for each positive charge and lower for each negative one, which can be 100% of them, and that isn't added. The few drawn atoms leave the zero of the shifts with a hole unsure by about 0.04 eV, or 8% of a shift of 0.5 eV. In five defects' cells, a cutoff of 600 eV or four k-points moved r²SCAN's shifts by at most 0.01 eV, or 2% of their mean size. Between gases, such shifts were within about 5% of those of PySCF with all electrons, though each metal had only two or three gases. No larger cell was tried, and no second code has repeated a film.", "lab_check": "Against hydroxyls' measured O 1s shifts in eight crystalline hydroxides and oxyhydroxides, r²SCAN's were 14% (0.16 eV) off on average, mostly too small, which passes our bar of 25%. LAK's and HSE06's were 12% off. In amorphous InGaZnO₄, ZnGa₂O₄ and ZnAl₂O₄, seven separations of O 1s from a metal's line, less the same in that metal's own oxide, were 92% (0.23 eV) off in r²SCAN, which misses that bar, though the sources themselves scatter by 0.1 to 0.3 eV. The shifts of metal–metal bonds in GaSe and InSe had the right sign and were 33% too small, but are too few for a test. No shift at a vacancy or a hydride was checked.", "series": "XPS shifts: added H atoms in amorphous In–Ga–Zn oxide (In:Ga:Zn = 1:3:2)", "cell": {"name": "cell 5, site 98", "atoms_with_no_defect": "In12 Ga36 Zn24 O96", "side_Å": 12.89, "film's_density_g/cm³": 5.48}, "charge": "−1", "hydrogen_is": "H on metal", "atoms_within_4_Å_of_the_defect_or_described_below,_by_their_numbers_in_this_cell,_xyz_in_Å": "H 168: 0.00 0.00 0.00; Zn 67: -1.25 0.97 0.00; Ga 47: 1.33 -1.55 -0.87; O 163: 0.30 -1.05 -2.31; O 151: 0.73 -2.34 0.72; O 159: 2.39 -0.08 -0.96; Zn 62: 0.24 -1.37 2.33; O 115: -0.62 0.32 2.68; O 83: -0.16 2.59 0.99; Ga 20: 0.82 1.57 2.25; O 134: -0.92 1.49 -2.32; O 81: -2.89 -0.23 0.45; O 98: 1.93 0.01 2.27; In 0: 1.16 0.90 -2.66; In 5: 3.33 0.49 0.78; O 79: 2.37 2.42 1.13; Ga 43: 1.22 3.36 -0.15; O 167: -2.50 2.54 -0.22; In 7: -0.97 -3.54 0.33; O 135: 2.00 2.62 -1.70; O 96: -2.44 -2.78 -0.85; O 133: -1.74 -2.75 2.12; Ga 39: -3.63 -1.33 -0.93", "about_this_form": ["This form came from a search for H on metal, which usually isn't the lowest at this charge: in r²SCAN a hydroxyl beside a metal–metal bond is often lower."], "atoms": [{"line": "O 1s of atom 134", "is": "the most changed O within 4 Å", "neighbours_(and_how_many_O_each_metal_has)": "Ga at 1.86 Å (5 O), Zn at 2.00 Å (5 O), In at 2.20 Å (6 O), Zn at 2.40 Å (4 O)", "from_the_defect_Å": 2.91, "in_the_perfect_film": "Ga at 1.88 Å (4 O), Zn at 2.08 Å (5 O), Zn at 2.14 Å (4 O), In at 2.28 Å (6 O)", "moved_from_there_Å": 0.19, "initial-state_shift_in_r²SCAN_eV": 0.08, "of_which_the_change_from_the_perfect_film_eV": -0.61, "shift_with_the_hole_eV": {"r²SCAN": -0.12, "LAK": -0.12, "HSE06": -0.11}}, {"line": "Zn 2p of atom 67", "is": "the nearest metal to an H on metal", "neighbours": "O at 2.02, 2.08, 2.19 and 2.40 Å; H at 1.58 Å; nearest metal Zn at 2.81 Å", "from_the_defect_Å": 1.58, "in_the_perfect_film": "O at 1.97, 1.97, 1.98 and 2.14 Å; nearest metal Zn at 2.81 Å", "moved_from_there_Å": 0.33, "initial-state_shift_in_r²SCAN_eV": 0.15, "of_which_the_change_from_the_perfect_film_eV": -0.09, "shift_with_the_hole_eV": {"r²SCAN": -0.26, "LAK": -0.31, "HSE06": -0.33}}], "other_atoms_within_4_Å": {"columns": "the atom (and its neighbours), its distance from the defect in Å, its initial-state shift in r²SCAN, and the change in that from the perfect film, in eV", "rows": ["Ga 47 (4 O) 2.22 0.16 0.06", "O 163 (InGa2) 2.56 -0.12 -0.13", "O 151 (InGaZn2) 2.56 0.69 -0.01", "O 159 (In2GaZn, was In2Ga) 2.58 -0.21 0.15", "Zn 62 (5 O) 2.71 -0.16 0.03", "O 115 (Ga2Zn) 2.77 -0.44 0.01", "O 83 (Ga2Zn2) 2.77 -0.22 -0.14", "Ga 20 (5 O) 2.86 -0.46 0.12", "O 81 (InGaZn2) 2.94 -0.30 -0.23", "O 98 (InGaZn2) 2.98 -0.29 0.13", "In 0 (6 O) 3.04 -0.02 -0.07", "In 5 (5 O) 3.46 -0.31 0.10", "O 79 (InGa2Zn) 3.57 -0.28 0.19", "Ga 43 (5 O) 3.57 0.10 0.11", "O 167 (GaZn4, was Zn4) 3.57 -0.57 0.09", "In 7 (5 O) 3.69 0.55 0.22", "O 135 (InGa2) 3.71 0.22 0.10", "O 96 (InGa2) 3.80 0.04 0.19", "O 133 (In2GaZn) 3.88 0.42 0.01", "Ga 39 (4 O) 3.97 0.04 0.06"]}, "initial-state_shifts_in_r²SCAN_of_the_cell's_96_O": {"mean_change_from_the_perfect_film_of_the_13_within_4_Å_eV": -0.02, "greatest_eV": {"here": 0.98, "at_the_same_sites_in_the_perfect_film": 1.03}, "number_over_+0.8_eV": {"here": 2, "at_the_same_sites_in_the_perfect_film": 2}}, "rough_addition_to_the_shifts_beside_the_defect_if_it_were_alone,_with_no_background_or_free_carriers,_as_a_point_charge_in_the_film's_calculated_static_permittivity_eV": -0.23, "mean_seconds_for_one_hole_on_16_vCPUs,_with_the_last_two_starting_from_r²SCAN's_orbitals": {"the start in PBEsol": 258, "r²SCAN": 438, "LAK": 426, "HSE06": 2947}, "run_times": ["r²SCAN ground state, with core levels and field gradients, in VASP, 2 runs (168 to 169 atoms): 504 to 639 s each on 16 vCPUs (Intel Xeon).", "single points with a core hole in r²SCAN, then LAK, then HSE06, in VASP, 2 runs (169 atoms): 3,894 to 4,247 s each on 16 vCPUs (AMD EPYC).", "LAK ground state, with core levels and field gradients, in VASP (169 atoms): 973 s on 16 vCPUs (AMD EPYC).", "HSE06 ground state, with core levels and field gradients, in VASP (169 atoms): 4,033 s on 16 vCPUs (Intel Xeon)."]}